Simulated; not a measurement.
{"title": "SiHCl₃(g) → SiHCl₂* + Cl*, at an atom of a step's edge and a top atom bonded to it (bare C and bare Si) on otherwise H-covered 4H-SiC(0001) with bilayer steps", "sort": "dissociative adsorption", "process": "epitaxy on 4H-SiC from the vapour, or its doping, pretreatment or contamination", "equation": "SiHCl₃(g) → SiHCl₂* + Cl*", "surface": "H-covered 4H-SiC(0001) with bilayer steps: the face that ends in Si, with a strip of the top bilayer, four zigzag chains wide, that runs along ⟨11-20⟩ and repeats every eight. The slab is two atomic layers thinner between the strips. The site is at the edge that ends in atoms with one dangling bond each. At the other edge, a top atom of Si is bonded to the lower terrace, and one of C bears two H. The terraces are far narrower than an off-axis wafer's, and only one of the polytype's two sorts of bilayer is on top. Each dangling bond bears H, except at the reacting site. The site is an atom of a step's edge and a top atom bonded to it (C and Si), which are bare. What it costs to uncover a site isn't counted. In the equation, * marks a group on the surface.", "molecules": ["trichlorosilane"], "series": [{"series": "dissociative adsorption, as the site changes (reaction: SiHCl₃(g) → SiHCl₂* + Cl*; crystal: 4H-SiC; face: (0001) with bilayer steps; cover of the other sites: H)", "what_changes": "the site", "here": "at an atom of a step's edge and a top atom bonded to it (bare C and bare Si)"}, {"series": "dissociative adsorption, as the reaction changes (crystal: 4H-SiC; face: (0001) with bilayer steps; cover of the other sites: H; at an atom of a step's edge and a top atom bonded to it (bare C and bare Si))", "what_changes": "the reaction", "here": "SiHCl₃(g) → SiHCl₂* + Cl*"}, {"series": "dissociative adsorption, as the face changes (reaction: SiHCl₃(g) → SiHCl₂* + Cl*; crystal: 4H-SiC; cover of the other sites: H; site: an atom of a step's edge and a top atom bonded to it)", "what_changes": "the face", "here": "(0001) with bilayer steps, at an atom of a step's edge and a top atom bonded to it (bare C and bare Si)"}], "method": {"slab": "The slab has 6 atomic layers, and was built at the bulk's r²SCAN+rVV10 lattice constants. Its lowest two layers are held, as is the underside's ending of H. The top's reconstruction and cover were chosen, and weren't tested against others. For this record DFT relaxed all but the 96 held atoms of the slab's 222 (Si₈₀C₈₀H₆₂), in a periodic cell of 12.30 by 21.30 Å at 90° (2.62 nm²) that is 25 Å high.", "dft": "Plane-wave PAW DFT in our DFT code, with a cutoff of 510 eV (around which the plane waves fade out), the single k-point (0.25, 0.25), Gaussian smearing of 0.02 eV and a dipole correction. Each gas is one molecule in a box, at the same cutoff. Structures were converged on r²SCAN+rVV10's own forces, to 0.03 eV/Å unless a doubt says otherwise, by our optimiser, in which a learned potential only chooses the next point. Each energy is then a single point with a search for lower electronic states, magnetic ones included. The values in HSE06-D3(BJ), rev-vdW-DF2, RPBE and ωB97M-V are such single points on r²SCAN+rVV10's structures, and not those methods' own minima or saddles. RPBE has no dispersion term, so can put a state that dispersion binds, as it does a large adsorbed molecule, far too high.", "search": "Paths were searched with the potential PET-MAD (PET-MAD-S 1.6, learned from r²SCAN without spin), with D3(BJ) added. From 2 choices of reacting atoms it relaxed 96 poses with the bonds half made, tried to climb from 4 of them to saddles, and drove the bonds from 10 other starts, and found 9 paths, repeats included. The choices were of these sorts: SiHCl₂ goes to the C atom and Cl to the Si atom; SiHCl₂ goes to the Si atom and Cl to the C atom. One of the lowest paths was then tried in DFT. A lower path, or another reaction altogether, may exist. Any barrier between the gas and the path's start wasn't searched for in DFT.", "zero_point_terms": "They are harmonic, from the vibrations of 15 atoms at and around the reacting bonds, with all the others held. Each is for r²SCAN+rVV10's own states, and needn't suit a method whose value is between others.", "warnings": "The optimiser's points go through the program's interface for dynamics, which can warn of a trajectory's energy whenever the search jumps to an unrelated structure. A real change of electronic state at a given structure shows against its single point, and is then listed as a doubt."}, "known_errors": ["This sort of step missed our check against measurements. Against 3 measured activation energies of hydrides' and HCl's sticking on Si(001) and Ge(001), with zero-point terms added and the lowest of our mechanisms for each, r²SCAN+rVV10 was off by 0.33 eV on average (98% of their mean size), and too low in each. On the same structures the error was 0.26 eV (77%) in HSE06-D3(BJ), 0.21 eV (62%) in rev-vdW-DF2, 0.19 eV (57%) in RPBE. An apparent activation energy of sticking is only a rough measure of the saddle's energy from the gas.", "In 94 random steps of this kind, a second search with two to four times the tries found a path more than 0.1 eV lower, or one with no barrier, in 6, where barriers averaged 1.0 eV. Six slower ones hadn't ended, and neither search can find a mechanism that wasn't among its routes.", "On our structures, mostly of non-metals, VASP's single points repeated 133 of r²SCAN+rVV10's barriers to 0.008 eV on average (1% of their mean size), and 159 reaction energies to 0.012 eV (1%). A finer k-mesh moved such values by under 0.01 eV on average (under 1%), and by 0.17 eV at most.", "Energies are electronic ones, extrapolated to no smearing, with no zero-point, thermal or entropy terms and no spin–orbit coupling. They hold for this slab and coverage, and the slab's size wasn't varied for this case."], "reacting_bonds": {"site_and_mechanism": "SiHCl₂ goes to the C atom and Cl to the Si atom", "bonds_to_form": ["Si223–C30", "Cl224–Si15"], "bonds_to_break": ["Si223–Cl224"]}, "outcome": "No barrier was found along this path. DFT followed it downhill to the reacted state. It starts 0.34 eV below the reactants apart, with the gas's nearest atom 2.8 Å from one of the surface's. That took a rough scan of the bonds' lengths out of a shallow minimum, which rose by no more than 0.04 eV. The gas can also stay whole, as the adsorbed complex, and the barrier from that is unknown.", "values": [{"quantity": "barrier from the path's start to its end", "definition": "No saddle was found, in r²SCAN+rVV10. The other methods didn't test that.", "eV": {"r²SCAN+rVV10": 0.0}}, {"quantity": "adsorption energy", "definition": "The energy of the adsorbed complex less that of the reactants apart. It's negative where the gas binds, before it reacts. Only places near the reacting sites were searched.", "eV": {"r²SCAN+rVV10": -0.63, "HSE06-D3(BJ)": -0.81, "rev-vdW-DF2": -0.58, "RPBE": 0.17, "ωB97M-V": -0.75}, "agreement": "The slab's 4 methods with dispersion agree on the sign, and span 0.23 eV, or 37% of r²SCAN+rVV10's value. RPBE, without dispersion, has the opposite sign to r²SCAN+rVV10.", "zero_point_term_to_add_eV": {"r²SCAN+rVV10": 0.02}}, {"quantity": "reaction energy", "definition": "The energy of the path's end less that of the reactants apart. It's negative where the step releases energy. The product is the minimum in which this path ends, and may not be the lowest.", "eV": {"r²SCAN+rVV10": -2.61, "HSE06-D3(BJ)": -2.96, "rev-vdW-DF2": -2.47, "RPBE": -1.23, "ωB97M-V": -2.84}, "agreement": "The slab's 4 methods with dispersion agree on the sign, and span 0.49 eV, or 19% of r²SCAN+rVV10's value. RPBE, without dispersion, has the same sign as r²SCAN+rVV10.", "zero_point_term_to_add_eV": {"r²SCAN+rVV10": 0.07}}], "states": {"about": "All of these are r²SCAN+rVV10's, unless a key names another method. An atom's number is its place in the cell, and a bonded neighbour is any atom within about 1.3 times the sum of the covalent radii, which at a saddle can be a mere contact. Energies count from the surface before the step, with any arriving gas far away. Stiff vibrations are the harmonic ones above 1300 cm⁻¹, of the atoms around the reacting bonds alone. Bader's charges are left out where their basins were doubtful, and on a slab with covalent bonds between like atoms, where their signs can mislead. Löwdin's are on another scale, and are too positive by the electrons that their orbitals miss, as their mean shows. A slab's gap and edges are those of the whole thin slab at its k-points, surface states and underside included, so they aren't the material's own. Those points omit Γ, so they can overstate even the slab's gap, and serve only to compare states. Where a molecule has no bound empty level, its LUMO is a state of its box. The dipole is the whole cell's, and is positive where its positive end is on top.", "in_order": [{"state": "the surface before the step", "is": "a minimum", "stiff_vibrations_per_cm": [2166, 3039], "bonded_neighbours_Å": {"Si15": "C30 1.73, C31 1.83, C27 1.84", "C30": "Si15 1.73, Si14 1.83, Si46 1.84"}, "loewdin_charges_e": {"Si15": 1.16, "C30": -1.04, "mean of all atoms": 0.04}, "gap_eV": {"r²SCAN+rVV10": 2.05, "HSE06-D3(BJ)": 2.69}, "band_edges_from_the_vacuum_eV": {"r²SCAN+rVV10": {"highest_filled": -5.47, "lowest_empty": -3.43}, "HSE06-D3(BJ)": {"highest_filled": -5.84, "lowest_empty": -3.14}}, "dipole_e_Å": -2.35}, {"state": "the arriving gas", "is": "a molecule of SiHCl₃", "lengths_Å": {"Si223–Cl224": 2.03}, "stiff_vibrations_per_cm": [2303], "bonded_neighbours_Å": {"Si223": "H227 1.47, Cl226 2.03, Cl224 2.03, Cl225 2.03", "Cl224": "Si223 2.03"}, "loewdin_charges_e": {"Si223": 1.09, "Cl224": -0.22, "mean of all atoms": 0.07}, "homo_lumo_gap_eV": {"r²SCAN+rVV10": 7.45, "HSE06-D3(BJ)": 8.21}}, {"state": "the adsorbed complex", "is": "a minimum off the path, the lowest that was found with the gas whole, which may lie at another site", "energy_eV": -0.63, "lengths_Å": {"Si223–Cl224": 2.11, "Cl224–Si15": 2.54, "Si223–Si15": 3.55}, "stiff_vibrations_per_cm": [2123, 2361, 3042], "bonded_neighbours_Å": {"Si15": "C30 1.75, C31 1.84, C27 1.85, Cl224 2.54", "Si223": "H227 1.46, Cl226 2.02, Cl225 2.02, Cl224 2.11", "Cl224": "Si223 2.11, Si15 2.54"}, "loewdin_charges_e": {"Si15": 1.12, "Si223": 1.07, "Cl224": -0.11, "mean of all atoms": 0.04}, "gap_eV": {"r²SCAN+rVV10": 2.62, "HSE06-D3(BJ)": 3.22}, "dipole_e_Å": -2.04}, {"state": "the path's start", "is": "no minimum, but the point from which DFT's free relaxation began, as the potential's search placed it", "energy_eV": -0.34, "lengths_Å": {"Si223–C30": 3.94, "Cl224–Si15": 3.82, "Si223–Cl224": 2.04}}, {"state": "the path's end", "is": "a minimum", "energy_eV": -2.61, "lengths_Å": {"Si223–C30": 1.91, "Cl224–Si15": 2.08, "Si223–Cl224": 3.51}, "stiff_vibrations_per_cm": [2239, 2374, 3042], "bonded_neighbours_Å": {"Si15": "C31 1.86, C27 1.87, C30 1.90, Cl224 2.08", "C30": "Si15 1.90, Si223 1.91, Si14 1.93, Si46 1.97", "Si223": "H227 1.45, C30 1.91, Cl225 2.06, Cl226 2.07", "Cl224": "Si15 2.08"}, "loewdin_charges_e": {"Si15": 1.12, "C30": -1.0, "Si223": 1.01, "Cl224": -0.24, "mean of all atoms": 0.04}, "gap_eV": {"r²SCAN+rVV10": 3.36, "HSE06-D3(BJ)": 3.98}, "dipole_e_Å": -2.71}]}, "structures": {"about": "Positions in Å of the reacting groups and the atoms that hold them, with the vacuum along +z. The slab is periodic in its plane, so two bonded atoms may be printed a cell apart. The minima and saddles are r²SCAN+rVV10's.", "the path's start": "Si14 3.10 8.78 12.74; Si15 6.09 8.80 12.44; C27 6.16 6.98 12.17; C30 4.60 9.64 12.13; C31 7.69 9.64 12.13; Si46 4.61 9.77 10.29; Si223 5.14 11.27 15.67; Cl224 5.56 9.34 16.18; Cl225 3.14 11.52 15.42; Cl226 5.77 12.47 17.19; H227 5.85 11.61 14.43", "the path's end": "Si14 3.07 8.75 12.79; Si15 6.17 8.74 12.76; C27 6.15 6.99 12.12; C30 4.64 9.74 12.27; C31 7.69 9.60 12.13; Si46 4.62 9.79 10.30; Si223 4.66 11.34 13.32; Cl224 6.17 8.56 14.83; Cl225 3.17 11.35 14.74; Cl226 6.38 11.79 14.38; H227 4.46 12.59 12.61"}, "run_times": ["relaxations with the learned potential PET-MAD and D3(BJ) (222 atoms): 56 s on 8 vCPUs (AMD EPYC).", "search for the step's paths with the learned potential PET-MAD and D3(BJ) (227 atoms): 6,443 s on 16 vCPUs (AMD EPYC).", "r²SCAN+rVV10 relaxation in our DFT code, with the learned potential PET-MAD choosing the steps, 4 runs (222 to 227 atoms): 99 to 153 s each on 16 vCPUs (AMD EPYC).", "r²SCAN+rVV10 single point in our DFT code, with a search for lower electronic states, 6 runs (222 to 227 atoms): 129 to 247 s each on 16 vCPUs (AMD EPYC, Intel Xeon).", "r²SCAN+rVV10 relaxation of a molecule in our DFT code, with the learned potential PET-MAD choosing the steps (5 atoms): 15 s on 8 vCPUs (AMD EPYC).", "r²SCAN+rVV10 single point of a molecule in our DFT code, with a search for lower electronic states (5 atoms): 18 s on 8 vCPUs (AMD EPYC).", "r²SCAN+rVV10 search for saddles and their ends in our DFT code, with the learned potential PET-MAD choosing the steps (227 atoms): 1,246 s on 16 vCPUs (Intel Xeon).", "rev-vdW-DF2 single point of a molecule in our DFT code, with a search for lower electronic states (5 atoms): 12 s on 8 vCPUs (AMD EPYC).", "RPBE single point of a molecule in our DFT code, with a search for lower electronic states (5 atoms): 7 s on 8 vCPUs (AMD EPYC).", "HSE06-D3(BJ) single point of a molecule in our DFT code, with a search for lower electronic states (5 atoms): 16 s on 8 vCPUs (AMD EPYC).", "ωB97M-V single point of a molecule in our DFT code, with a search for lower electronic states (5 atoms): 86 s on 8 vCPUs (AMD EPYC).", "rev-vdW-DF2 single point in our DFT code, with a search for lower electronic states (222 atoms): 166 s on 16 vCPUs (AMD EPYC).", "RPBE single point in our DFT code, with a search for lower electronic states (222 atoms): 123 s on 16 vCPUs (AMD EPYC).", "HSE06-D3(BJ) single point in our DFT code, with a search for lower electronic states (222 atoms): 24 s on one H200.", "ωB97M-V single point in our DFT code, with a search for lower electronic states (222 atoms): 98 s on one H200.", "rev-vdW-DF2 single points on 2 structures in our DFT code, with a search for lower electronic states (227 atoms): 334 s on 16 vCPUs (AMD EPYC).", "RPBE single points on 2 structures in our DFT code, with a search for lower electronic states (227 atoms): 273 s on 16 vCPUs (AMD EPYC).", "HSE06-D3(BJ) single points on 2 structures in our DFT code, with a search for lower electronic states (227 atoms): 48 s on one H200.", "ωB97M-V single points on 2 structures in our DFT code, with a search for lower electronic states (227 atoms): 164 s on one H200.", "r²SCAN+rVV10 force constants by finite differences in our DFT code, 3 runs (222 to 227 atoms): 1,311 to 3,561 s each on 16 vCPUs (AMD EPYC, Intel Xeon).", "r²SCAN+rVV10 force constants by finite differences in our DFT code (5 atoms): 65 s on 8 vCPUs (AMD EPYC)."]}